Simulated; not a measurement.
{"formula": "TaW", "space_group": "Fd-3m", "property": "core-level shift in X-ray photoemission", "of": {"line": "W 4f", "reference": "tungsten, in space group 229"}, "method": {"name": "r²SCAN without spin–orbit coupling, with a core electron lifted to the Fermi level on one atom in a supercell of 32 atoms, and the valence electrons relaxed (ΔSCF). Our own script subtracts the reference crystal's result", "program": "VASP 6.6.1", "known_error": "In our tests on 43 lines of metals it missed the measured shifts by 0.3 eV on average, and Pd's and Pt's in intermetallics were about 0.6 too high."}, "notes": ["A positive shift is a higher binding energy than the reference's. The initial-state part is from the level's depth in the ground state, and the screening part is positive where the hole is screened less well than in the reference. Satellites, vibrations and surfaces are left out.", "The level's depth is from the crystal's own cell, and the screening part from two runs of the supercell with the same settings, with the hole and without. There the hole's atom is a species of its own, and the others may have softer PAW files.", "The reference was calculated at its measured structure."], "values": {"binding_energy_from_the_fermi_level_eV": 30.62, "binding_energy_shift_eV": -0.78, "initial_state_part_eV": -0.72, "screening_part_eV": -0.06, "counted_from": "the Fermi level", "reference_counted_from": "the Fermi level"}, "structure": {"origin_choice": 2, "cell": {"a": 6.449}, "sites": [["Ta", "8a", 0.125, 0.125, 0.125], ["W", "8b", 0.375, 0.375, 0.375]], "relaxed_in": "r²SCAN", "starting_structure": "an ordered model of a disordered alloy, made by putting other elements into a structure from the Materials Project or the Crystallography Open Database and relaxing it with the learned potential PET-OMat"}, "ground_state": {"method": "r²SCAN", "program": "our DFT code", "energy_above_hull_meV_per_atom": 39, "magnetic_order": "none"}, "notes_on_the_results": {"notes": ["The remaining notes are on the crystal's structure and ground state.", "The crystal lies 39 meV per atom above another structure of this formula, one from OQMD in space group Imma."]}, "run_times": {"this_property": ["VASP, r²SCAN ground state with its core levels, 2 runs: 26 s (1 atom, 24×24×24 k-mesh) and 48 s (4 atoms, 15×15×15 k-mesh) on 16 vCPUs.", "VASP, r²SCAN ΔSCF core-level binding energy from a ground state and a core-hole run, 2 runs (4×4×4 k-mesh): 5.2 min (27 atoms) and 5.8 min (32 atoms) on 16 vCPUs.", "Together these used 3.3 vCPU-hours.", "Its runs, timed or not, include those on its reference."]}}